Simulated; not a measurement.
{"formula": "Sr2Zn(BO3)2", "space_group": "C2/m", "property": "electronic permittivity and Born charges", "method": {"name": "HSE06 perturbation theory, with the ions held, on the structure from r²SCAN", "program": "dft", "known_error": "In our tests of HSE06 on 19 crystals without moments, the electronic permittivity was typically 2% from the measured one, and at worst 35% too low."}, "notes": ["The indices and the reflectance, at normal incidence, hold well below the gap and above the vibrations, and the polarisability is by Clausius and Mossotti's relation. A single permittivity is a mean over directions, and the single index and the reflectance follow from the mean electronic permittivity. The principal indices are listed lowest first, and the birefringence is their spread.", "Tensors have x along a and y in the plane of a and b, and a Born tensor is that of the atom at its site's listed position, with a row for each direction of the field. An element's sites are numbered in the structure's order.", "The structure's stability wasn't tested in HSE06.", "The remaining notes are on the crystal's structure and ground state.", "The gap in r²SCAN is typically 20 to 30% too narrow, by our tests."], "structure": {"cell": {"a": 9.151, "b": 5.118, "c": 6.075, "beta": 117.88}, "sites": [["Sr", "4i", 0.2071, 0, 0.6866], ["Zn", "2a", 0, 0, 0], ["B", "4i", 0.4432, 0, 0.2366], ["O", "4i", 0.2772, 0, 0.1628], ["O", "8j", 0.0299, 0.2677, 0.2727]], "relaxed_in": "r²SCAN", "starting_structure": "a calculated one from the Open Quantum Materials Database"}, "values": {"electronic_permittivity": 3.1, "refractive_index": 1.76, "principal_refractive_indices": [1.708, 1.785, 1.786], "birefringence": 0.078, "reflectance_below_the_gap": 0.076, "electronic_polarisability_Å3_per_formula_unit": 12.4, "electronic_permittivity_tensor": [[3.17, 0, 0.07], [0, 3.19, 0], [0.07, 0, 2.93]], "born_charges_e": [{"site": "Sr", "mean": 2.53, "tensor": [[2.57, 0, 0.04], [0, 2.56, 0], [0, 0, 2.45]]}, {"site": "Zn", "mean": 2.41, "tensor": [[2.45, 0, -0.12], [0, 2.48, 0], [-0.01, 0, 2.3]]}, {"site": "B", "mean": 2.02, "tensor": [[2.57, 0, 0.59], [0, 2.71, 0], [0.52, 0, 0.78]]}, {"site": "O1", "mean": -1.89, "tensor": [[-2.55, 0, -0.48], [0, -1.64, 0], [-0.42, 0, -1.48]]}, {"site": "O2", "mean": -1.93, "tensor": [[-1.91, 0.36, -0.05], [0.34, -2.44, 0.04], [-0.04, 0.05, -1.45]]}]}, "ground_state": {"method": "r²SCAN", "program": "dft", "energy_above_hull_meV_per_atom": 10, "magnetic_order": "none"}, "run_times": {"this_property": ["HSE06 single point (11 atoms, 3×3×3 k-mesh): 15 s on 16 vCPUs (Intel Xeon).", "HSE06 DFPT permittivity and Born charges with their ground state (11 atoms, 3×3×3 k-mesh, further k-points of its own for the field's response): 34 s on 16 vCPUs (Intel Xeon).", "Together these used 13 vCPU-minutes."]}}